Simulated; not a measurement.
{"title": "CH₃* + H* → CH₄(g), at an atom of a step's edge and the lower terrace's nearest (Si–CH₃ and C–H) on otherwise H-covered 4H-SiC(000-1) with bilayer steps", "sort": "recombinative desorption", "process": "epitaxy on 4H-SiC from the vapour, or its doping, pretreatment or contamination", "equation": "CH₃* + H* → CH₄(g)", "surface": "H-covered 4H-SiC(000-1) with bilayer steps: the face that ends in C, with a strip of the top bilayer, four zigzag chains wide, that runs along ⟨11-20⟩ and repeats every eight. The slab is two atomic layers thinner between the strips. The site is at the edge that ends in atoms with one dangling bond each. At the other edge, a top atom of Si is bonded to the lower terrace, and one of C bears two H. The terraces are far narrower than an off-axis wafer's, and only one of the polytype's two sorts of bilayer is on top. Each dangling bond bears H, except at the reacting site. The site is an atom of a step's edge and the lower terrace's nearest (Si and C), of which the first bears CH₃ and the second H. In the equation, * marks a group on the surface.", "series": [{"series": "recombinative desorption, as the reaction changes (crystal: 4H-SiC; face: (000-1) with bilayer steps; cover of the other sites: H; site: an atom of a step's edge and the lower terrace's nearest)", "what_changes": "the reaction", "here": "CH₃* + H* → CH₄(g), at an atom of a step's edge and the lower terrace's nearest (Si–CH₃ and C–H)"}, {"series": "recombinative desorption, as the face changes (reaction: CH₃* + H* → CH₄(g); crystal: 4H-SiC; cover of the other sites: H; site: an atom of a step's edge and the lower terrace's nearest)", "what_changes": "the face", "here": "(000-1) with bilayer steps, at an atom of a step's edge and the lower terrace's nearest (Si–CH₃ and C–H)"}, {"series": "recombinative desorption, as the site changes (reaction: CH₃* + H* → CH₄(g); crystal: 4H-SiC; face: (000-1) with bilayer steps; cover of the other sites: H)", "what_changes": "the site", "here": "at an atom of a step's edge and the lower terrace's nearest (Si–CH₃ and C–H)"}], "method": {"slab": "The slab has 6 atomic layers, and was built at the bulk's r²SCAN+rVV10 lattice constants. Its lowest two layers are held, as is the underside's ending of H. The top's reconstruction and cover were chosen, and weren't tested against others. For this record DFT relaxed all but the 96 held atoms of the slab's 235 (Si₈₀C₈₁H₇₄), in a periodic cell of 12.30 by 21.30 Å at 90° (2.62 nm²) that is 22.5 Å high.", "dft": "Plane-wave PAW DFT in our DFT code, with a cutoff of 510 eV (around which the plane waves fade out), the single k-point (0.25, 0.25), Gaussian smearing of 0.02 eV and a dipole correction. Each gas is one molecule in a box, at the same cutoff. Structures were converged on r²SCAN+rVV10's own forces, to 0.03 eV/Å unless a doubt says otherwise, by our optimiser, in which a learned potential only chooses the next point. Each energy is then a single point with a search for lower electronic states, magnetic ones included. The values in HSE06-D3(BJ), rev-vdW-DF2 and RPBE are such single points on r²SCAN+rVV10's structures, and not those methods' own minima or saddles. RPBE has no dispersion term, so can put a state that dispersion binds, as it does a large adsorbed molecule, far too high.", "search": "Paths were searched with the potential PET-MAD (PET-MAD-S 1.6, learned from r²SCAN without spin), with D3(BJ) added. From 1 choice of reacting atoms it relaxed 95 poses with the bonds half made, tried to climb from 1 of them to saddles, and drove the bonds from 10 other starts, and found 11 paths, repeats included. One of the lowest paths was then tried in DFT. Each saddle has a negative curvature in DFT, and was followed down on both sides. A lower path, or another reaction altogether, may exist.", "clusters": "A value “on a cluster” is the slab's in HSE06-D3(BJ), plus the named method's less HSE06-D3(BJ)'s on C11H32Si10, which is cut from each structure around the reacting atoms, with H on its 22 cut bonds. A gas is its own cluster. Those runs are our DFT code's, all-electron and scalar-relativistic, with the functionals in x2c-TZVPPall with added diffuse functions, and with no counterpoise correction. Whatever the cluster leaves out, such as most of a molecule's binding by dispersion, stays the hybrid's. As a test of the cut, the change from r²SCAN+rVV10 to HSE06-D3(BJ) in the barrier differs by 0.01 eV between cluster and slab, or 0% of that value.", "zero_point_terms": "They are harmonic, from the vibrations of 15 atoms at and around the reacting bonds, with all the others held. Each is for r²SCAN+rVV10's own states, and needn't suit a method whose value is between others."}, "known_errors": ["This sort of step missed our check against measurements. Against 6 measured barriers to the desorption of H₂ from Si, Ge and diamond, and of HCl and HBr from Ge, with zero-point terms added and the lowest of our mechanisms for each, r²SCAN+rVV10 was off by 0.33 eV on average (15% of their mean size), and too high in 4. On the same structures the error was 0.34 eV (15%) in HSE06-D3(BJ), 0.43 eV (19%) in rev-vdW-DF2, 0.49 eV (21%) in RPBE. Of 8 differences over 0.3 eV between those cases, r²SCAN+rVV10 had the right sign in 8, and was off by 0.63 eV (39%) on average. Most of the references rest on desorption peaks with an assumed prefactor, and are uncertain by about 15%. The largest misses, on diamond, are each for one mechanism. ", "In 94 random steps of this kind, a second search with two to four times the tries found a path more than 0.1 eV lower, or one with no barrier, in 6, where barriers averaged 1.0 eV. Six slower ones hadn't ended, and neither search can find a mechanism that wasn't among its routes.", "On our structures, mostly of non-metals, VASP's single points repeated 133 of r²SCAN+rVV10's barriers to 0.008 eV on average (1% of their mean size), and 159 reaction energies to 0.012 eV (1%). A finer k-mesh moved such values by under 0.01 eV on average (under 1%), and by 0.17 eV at most.", "Energies are electronic ones, extrapolated to no smearing, with no zero-point, thermal or entropy terms and no spin–orbit coupling. They hold for this slab and coverage, and the slab's size wasn't varied for this case."], "doubts": ["Some of these results are doubtful; see the notes after them."], "reacting_bonds": {"site_and_mechanism": "the two groups join and leave", "bonds_to_form": ["C232–H231"], "bonds_to_break": ["Si19–C232", "C42–H231"]}, "outcome": "One saddle was found on the path.", "values": [{"quantity": "barrier", "definition": "The energy of the saddle less that of the surface before the step.", "eV": {"r²SCAN+rVV10": 3.25, "HSE06-D3(BJ)": 3.3, "rev-vdW-DF2": 3.09, "RPBE": 3.1, "ωB97M-V on a cluster": 3.45}, "agreement": "The slab's 3 methods with dispersion span 0.21 eV, or 6% of r²SCAN+rVV10's value.", "zero_point_term_to_add_eV": {"r²SCAN+rVV10": -0.13}}, {"quantity": "reverse barrier", "definition": "The energy of the saddle less that of the path's end.", "eV": {"r²SCAN+rVV10": 0.16, "HSE06-D3(BJ)": 0.11, "rev-vdW-DF2": 0.21, "RPBE": 0.48, "ωB97M-V on a cluster": 0.2}, "agreement": "The slab's 3 methods with dispersion span 0.10 eV, or 62% of r²SCAN+rVV10's value.", "zero_point_term_to_add_eV": {"r²SCAN+rVV10": -0.06}}, {"quantity": "largest rise", "definition": "Each method's own largest rise from one state to a later one, between the reactants and the products, among the states that it calculated. In r²SCAN+rVV10 it's from the surface before the step to the saddle.", "eV": {"r²SCAN+rVV10": 3.25, "HSE06-D3(BJ)": 3.44, "rev-vdW-DF2": 3.13, "RPBE": 3.1, "ωB97M-V on a cluster": 3.45}, "agreement": "The slab's 3 methods with dispersion span 0.31 eV, or 10% of r²SCAN+rVV10's value.", "zero_point_term_to_add_eV": {"r²SCAN+rVV10": -0.13}}, {"quantity": "reaction energy", "definition": "The energy of the products apart less that of the surface before the step. It's negative where the step releases energy. The surface after is the lowest of 2 relaxed forms.", "eV": {"r²SCAN+rVV10": 3.2, "HSE06-D3(BJ)": 3.44, "rev-vdW-DF2": 3.13, "RPBE": 2.55, "ωB97M-V on a cluster": null}, "agreement": "The slab's 3 methods with dispersion agree on the sign, and span 0.31 eV, or 10% of r²SCAN+rVV10's value. RPBE, without dispersion, has the same sign as r²SCAN+rVV10.", "zero_point_term_to_add_eV": {"r²SCAN+rVV10": -0.11}}, {"quantity": "reaction energy before anything leaves", "definition": "The energy of the path's end less that of the surface before the step.", "eV": {"r²SCAN+rVV10": 3.09, "HSE06-D3(BJ)": 3.19, "rev-vdW-DF2": 2.88, "RPBE": 2.62, "ωB97M-V on a cluster": 3.25}, "agreement": "The slab's 3 methods with dispersion agree on the sign, and span 0.31 eV, or 10% of r²SCAN+rVV10's value. RPBE, without dispersion, has the same sign as r²SCAN+rVV10.", "zero_point_term_to_add_eV": {"r²SCAN+rVV10": -0.07}}, {"quantity": "desorption energy of what leaves", "definition": "The energy of the products apart less that of the path's end. It includes the surface's relaxation afterwards, and no barrier to it was searched for.", "eV": {"r²SCAN+rVV10": 0.11, "HSE06-D3(BJ)": 0.25, "rev-vdW-DF2": 0.25, "RPBE": -0.07, "ωB97M-V on a cluster": null}, "agreement": "The slab's 3 methods with dispersion agree on the sign, and span 0.14 eV, or 127% of r²SCAN+rVV10's value. RPBE, without dispersion, has the opposite sign to r²SCAN+rVV10.", "zero_point_term_to_add_eV": {"r²SCAN+rVV10": -0.04}}], "rate_constants": {"about": "log₁₀ of rates in s⁻¹ over one saddle at one site, by harmonic transition-state theory. Each takes its method's energies, and r²SCAN+rVV10's quantum vibrations of the atoms that the zero-point terms cover, with those under 50 cm⁻¹ raised to that. The spread is that of the methods with dispersion. It isn't the whole error, since tunnelling, other paths, anharmonic motion and the other atoms' entropy are left out. None is given where a barrier is too low for the theory, or from a molecule that the method binds by under 3kT. They haven't been checked against measurements, and aren't rates of growth or etching.", "tables": [{"of": "From the surface before the step over the saddle.", "rates": [{"celsius": 1100, "log10_per_second": {"r²SCAN+rVV10": 2.0, "HSE06-D3(BJ)": 1.9, "rev-vdW-DF2": 2.6, "RPBE": 2.6, "ωB97M-V on a cluster": 1.3}, "spread_in_decades": 1.3}, {"celsius": 1350, "log10_per_second": {"r²SCAN+rVV10": 3.8, "HSE06-D3(BJ)": 3.7, "rev-vdW-DF2": 4.3, "RPBE": 4.3, "ωB97M-V on a cluster": 3.2}, "spread_in_decades": 1.1}, {"celsius": 1600, "log10_per_second": {"r²SCAN+rVV10": 5.2, "HSE06-D3(BJ)": 5.0, "rev-vdW-DF2": 5.6, "RPBE": 5.6, "ωB97M-V on a cluster": 4.6}, "spread_in_decades": 1.0}]}]}, "notes": ["ωB97M-V on a cluster gave no energy for the surface after the step. A closed shell or a doublet on the cluster can't stand for the slab's spin."], "states": {"about": "All of these are r²SCAN+rVV10's, unless a key names another method. An atom's number is its place in the cell, and a bonded neighbour is any atom within about 1.3 times the sum of the covalent radii, which at a saddle can be a mere contact. Energies count from the surface before the step, with any arriving gas far away. An imaginary wavenumber is from DFT's curvature along a direction that the optimiser's model gave, so its size is a lower limit. Stiff vibrations are the harmonic ones above 1300 cm⁻¹, of the atoms around the reacting bonds alone. Atoms' moments are Hirshfeld's. A slab's gap and edges are those of the whole thin slab at its k-points, surface states and underside included, so they aren't the material's own. Those points omit Γ, so they can overstate even the slab's gap, and serve only to compare states. Where a molecule has no bound empty level, its LUMO is a state of its box. The dipole is the whole cell's, and is positive where its positive end is on top.", "in_order": [{"state": "the surface before the step", "is": "a minimum", "energy_eV": 0.0, "lengths_Å": {"C232–H231": 2.68, "Si19–C232": 1.89, "C42–H231": 1.1}, "stiff_vibrations_per_cm": [1447, 1457, 2999, 3000, 3015, 3051, 3096, 3137], "bonded_neighbours_Å": {"Si19": "C3 1.87, C2 1.87, C232 1.89, C47 1.91", "C42": "H231 1.10, Si70 1.87, Si74 1.87, Si75 1.87", "H231": "C42 1.10", "C232": "H235 1.09, H233 1.09, H234 1.10, Si19 1.89"}, "bader_charges_e": {"Si19": 2.9, "C42": -2.2, "H231": 0.01, "C232": -0.72}, "gap_eV": {"r²SCAN+rVV10": 3.29, "HSE06-D3(BJ)": 3.89}, "band_edges_from_the_vacuum_eV": {"r²SCAN+rVV10": {"highest_filled": -4.52, "lowest_empty": -1.23}, "HSE06-D3(BJ)": {"highest_filled": -4.92, "lowest_empty": -1.02}}, "dipole_e_Å": 2.52}, {"state": "the path's start", "is": "a minimum", "energy_eV": 0.03, "lengths_Å": {"C232–H231": 2.6, "Si19–C232": 1.9, "C42–H231": 1.1}}, {"state": "the saddle", "is": "a saddle", "energy_eV": 3.25, "lengths_Å": {"C232–H231": 1.21, "Si19–C232": 2.3, "C42–H231": 1.91}, "angles_deg": {"Si19–C232–H231": 72, "C42–H231–C232": 164}, "imaginary_wavenumber_per_cm": 396, "bonded_neighbours_Å": {"Si19": "C47 1.82, C2 1.83, C3 1.84, C232 2.30", "C42": "Si75 1.81, Si74 1.82, Si70 1.84", "H231": "C232 1.21", "C232": "H235 1.09, H233 1.09, H234 1.10, H231 1.21, Si19 2.30"}, "bader_charges_e": {"Si19": 2.8, "C42": -2.73, "H231": 0.23, "C232": -0.44}, "gap_eV": {"r²SCAN+rVV10": 2.48, "HSE06-D3(BJ)": 3.04}, "dipole_e_Å": 2.85}, {"state": "the path's end", "is": "a minimum", "energy_eV": 3.09, "lengths_Å": {"C232–H231": 1.09, "Si19–C232": 3.35, "C42–H231": 2.81}, "bonded_neighbours_Å": {"Si19": "C47 1.79, C2 1.81, C3 1.82", "C42": "Si75 1.79, Si74 1.80, Si70 1.82", "H231": "C232 1.09", "C232": "H235 1.09, H233 1.09, H234 1.09, H231 1.09"}, "bader_charges_e": {"Si19": 2.72, "C42": -2.78, "H231": 0.05, "C232": -0.04}, "gap_eV": {"r²SCAN+rVV10": 1.0, "HSE06-D3(BJ)": 1.55}, "dipole_e_Å": 2.78}, {"state": "the surface after the step", "is": "a minimum", "stiff_vibrations_per_cm": [3015, 3017], "bonded_neighbours_Å": {"Si19": "C2 1.87, C47 1.87, C3 1.87", "C42": "Si75 1.83, Si74 1.84, Si70 1.84"}, "bader_charges_e": {"Si19": 2.2, "C42": -2.34}, "moments_muB": {"cell": 0.0, "C42": -0.55, "Si19": 0.52}, "gap_eV": {"r²SCAN+rVV10": 0.95, "HSE06-D3(BJ)": 1.43}, "band_edges_from_the_vacuum_eV": {"r²SCAN+rVV10": {"highest_filled": -3.81, "lowest_empty": -2.87}, "HSE06-D3(BJ)": {"highest_filled": -4.04, "lowest_empty": -2.61}}, "dipole_e_Å": 2.49}, {"state": "the leaving gas", "is": "a molecule of CH₄", "lengths_Å": {"C232–H231": 1.09}, "bonded_neighbours_Å": {"H231": "C232 1.09", "C232": "H233 1.09, H234 1.09, H231 1.09, H235 1.09"}, "bader_charges_e": {"H231": -0.01, "C232": 0.02}, "homo_lumo_gap_eV": {"r²SCAN+rVV10": 9.74, "HSE06-D3(BJ)": 10.18}}]}, "structures": {"about": "Positions in Å of the reacting groups and the atoms that hold them, with the vacuum along +z. The slab is periodic in its plane, so two bonded atoms may be printed a cell apart. The minima and saddles are r²SCAN+rVV10's.", "the path's start": "C2 4.60 9.75 13.12; C3 7.69 9.75 13.12; Si19 6.14 8.84 12.57; C42 4.61 6.21 10.58; C47 6.15 8.86 10.66; Si70 4.61 4.44 10.00; Si74 3.07 7.10 10.00; Si75 6.15 7.10 10.00; H231 4.58 6.19 11.67; C232 6.12 7.20 13.52; H233 6.35 6.30 12.96; H234 6.85 7.27 14.33; H235 5.13 7.06 13.97", "the saddle": "C2 4.59 9.70 13.13; C3 7.66 9.69 13.12; Si19 6.12 8.96 12.43; C42 4.63 6.24 10.64; C47 6.14 8.87 10.62; Si70 4.62 4.51 10.05; Si74 3.13 7.07 10.03; Si75 6.11 7.06 9.99; H231 5.38 6.84 12.30; C232 5.89 6.88 13.39; H233 6.13 5.81 13.36; H234 6.85 7.31 13.72; H235 5.13 7.05 14.15", "the path's end": "C2 4.60 9.69 13.14; C3 7.67 9.68 13.13; Si19 6.13 9.09 12.38; C42 4.62 6.23 10.63; C47 6.15 8.89 10.60; Si70 4.61 4.51 10.04; Si74 3.13 7.06 10.03; Si75 6.09 7.05 10.02; H231 5.54 6.28 13.28; C232 6.06 6.31 14.24; H233 6.31 5.29 14.54; H234 6.99 6.87 14.16; H235 5.42 6.76 15.00"}, "notes_on_the_results": {"doubts": ["A further relaxation, which began with an unpaired electron on each lone dangling bond, lowered the surface after the step by 0.10 eV in r²SCAN+rVV10, and the values use that form. The way to it wasn't calculated, and any other state with two such bonds may be too high by about as much."]}, "run_times": ["relaxations with the learned potential PET-MAD and D3(BJ) (235 atoms): 77 s on 8 vCPUs (AMD EPYC).", "search for the step's paths with the learned potential PET-MAD and D3(BJ) (235 atoms): 2,046 s on 16 vCPUs (AMD EPYC).", "r²SCAN+rVV10 relaxation in our DFT code, with the learned potential PET-MAD choosing the steps, 5 runs (230 to 235 atoms): 92 to 282 s each on 16 vCPUs (AMD EPYC).", "r²SCAN+rVV10 single point in our DFT code, with a search for lower electronic states, 8 runs (230 to 235 atoms): 228 to 431 s each on 16 vCPUs (AMD EPYC, Intel Xeon).", "r²SCAN+rVV10 search for saddles and their ends in our DFT code, with the learned potential PET-MAD choosing the steps (235 atoms): 1,976 s on 16 vCPUs (Intel Xeon).", "r²SCAN+rVV10 relaxation of a molecule in our DFT code, with the learned potential PET-MAD choosing the steps (5 atoms): 15 s on 8 vCPUs (Intel Xeon).", "r²SCAN+rVV10 single point of a molecule in our DFT code, with a search for lower electronic states (5 atoms): 52 s on 8 vCPUs (Intel Xeon).", "rev-vdW-DF2 single point of a molecule in our DFT code, with a search for lower electronic states (5 atoms): 16 s on 8 vCPUs (AMD EPYC).", "RPBE single point of a molecule in our DFT code, with a search for lower electronic states (5 atoms): 10 s on 8 vCPUs (AMD EPYC).", "HSE06-D3(BJ) single point of a molecule in our DFT code, with a search for lower electronic states (5 atoms): 24 s on 8 vCPUs (AMD EPYC).", "rev-vdW-DF2 single point in our DFT code, with a search for lower electronic states (235 atoms): 136 s on 16 vCPUs (AMD EPYC).", "RPBE single point in our DFT code, with a search for lower electronic states (235 atoms): 108 s on 16 vCPUs (AMD EPYC).", "HSE06-D3(BJ) single point in our DFT code, with a search for lower electronic states (235 atoms): 31 s on one H200.", "rev-vdW-DF2 single points on 3 structures in our DFT code, with a search for lower electronic states (235 atoms): 1,419 s on 16 vCPUs (Intel Xeon).", "RPBE single points on 3 structures in our DFT code, with a search for lower electronic states (235 atoms): 433 s on 16 vCPUs (Intel Xeon).", "HSE06-D3(BJ) single points on 3 structures in our DFT code, with a search for lower electronic states (235 atoms): 2,225 s on 16 vCPUs (AMD EPYC).", "r²SCAN+rVV10 force constants by finite differences in our DFT code, 4 runs (230 to 235 atoms): 1,653 to 3,267 s each on 16 vCPUs (AMD EPYC).", "r²SCAN+rVV10 force constants by finite differences in our DFT code (5 atoms): 91 s on 8 vCPUs (AMD EPYC).", "single points of a molecule or a capped cluster in HSE06-D3(BJ), ωB97M-V, r²SCAN+rVV10, in a triple-zeta basis, in our DFT code, 3 runs (53 atoms): 98 to 128 s each on 16 vCPUs (AMD EPYC).", "single points of a molecule or a capped cluster in HSE06-D3(BJ), ωB97M-V, r²SCAN+rVV10, in a triple-zeta basis, in our DFT code (5 atoms): 6 s on 8 vCPUs (AMD EPYC)."]}